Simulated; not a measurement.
{"formula": "LiLa2VO6", "space_group": "P-1", "property": "refractive index and optical absorption", "method": {"name": "r²SCAN by independent particles, moved to HSE06's gap, without excitons, local fields, phonons or spin–orbit coupling", "program": "dft", "known_error": "In our tests on 54 crystals with direct gaps over 1.2 eV, it missed the refractive index measured below the gap by 3% on average, while Abbe numbers were about a quarter too high, and absorption near the edge was often only half the measured."}, "notes": ["r²SCAN misplaces the f levels of La, so the transitions from or to them are unreliable.", "The onsets share the error of HSE06's gap. In our tests on 35 oxides of early transition metals to which it gave over 4 eV, HSE06's gap was always wider than the measured one, mostly an edge of absorption, by 1.0 eV on average.", "Coordinates of k are in the reciprocal axes of the conventional cell.", "The remaining notes are on the crystal's structure and ground state.", "In a chromate or an alkali metal's vanadate, the gap in r²SCAN can be too wide, as four were by 15 to 23% in our tests."], "values": {"refractive_index_at_long_wavelengths": 1.99, "electronic_permittivity": 3.98, "refractive_index_at_589_nm": 2.04, "refractive_index_at_589_nm_by_polarisation": {"at 43° from b": 1.99, "at 46° from a": 2.06, "nearly perpendicular to the ab plane": 2.07}, "birefringence_at_long_wavelengths": 0.071, "birefringence_at_589_nm": 0.081, "abbe_number": 32, "onset_of_direct_absorption_at_1_per_μm_eV": 4.61, "onset_above_band_gap_eV": 0.14, "onset_of_direct_absorption_at_10_per_μm_eV": 5.28, "direct_absorption_at_589_nm_per_μm": 0, "efficiency_of_an_ideal_solar_cell_0.5_μm_thick_by_direct_absorption_percent": 0.0}, "structure": {"cell": {"a": 5.822, "b": 5.81, "c": 8.52, "alpha": 98.07, "beta": 100.77, "gamma": 92.75}, "sites": [["Li", "2i", 0.1648, 0.1644, 0.5003], ["La", "2i", 0.2098, 0.475, 0.8511], ["La", "2i", 0.2951, 0.0393, 0.1498], ["V", "2i", 0.2903, 0.6787, 0.4394], ["O", "2i", 0.0045, 0.7497, 0.9978], ["O", "2i", 0.0746, 0.8569, 0.3668], ["O", "2i", 0.1721, 0.4017, 0.3591], ["O", "2i", 0.3435, 0.7261, 0.6441], ["O", "2i", 0.4737, 0.2405, 0.6387], ["O", "2i", 0.4934, 0.248, 0.9929]], "relaxed_in": "r²SCAN", "starting_structure": "a measured one from the Crystallography Open Database"}, "ground_state": {"method": "r²SCAN", "program": "dft", "energy_above_hull_meV_per_atom": 0, "magnetic_order": "none"}, "notes_on_the_results": {"notes": ["Every transition is moved up by 1.15 eV, which makes the least direct gap 4.48 eV, as in HSE06. That is also its band gap, to within 0.02 eV.", "The transition across r²SCAN's least direct gap, at the zone-boundary point k = (0.5, 0, −0.5), is forbidden or nearly so: its Kane energy 2|p|²/m is under 0.01 eV. The first transition at that point whose mean Kane energy is 1 eV or more lies 2.65 eV higher.", "The polarisations' onsets lie close together: their spread, from where one reaches 1 per μm to where all do, is 0.04 eV.", "Up to 11 eV, the mean ε₂, smoothed, has peaks of 3.3 at 5.7 eV, 5.1 at 7.3 eV and 6.3 at 8.8 eV."]}, "run_times": {"this_property": ["HSE06 single point with band energies (20 atoms, 24 k-points, bands at 6 k-points): 36 s on 16 vCPUs (AMD EPYC).", "r²SCAN single point with independent-particle optics, 2 runs (20 atoms, 72 k-points): 17 s (1 k-point for the optics, 90 empty bands) and 6.1 min (119 empty bands) on 16 vCPUs (AMD EPYC).", "Together these used 1.9 vCPU-hours."]}}